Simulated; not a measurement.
{"step": "SiClI3* → SiClI2* + I*", "face": "C54-TiSi₂(131)", "about": "Part of a network of reactions for the thermal atomic layer deposition of TiSi2 on itself. The slab was cut from the crystal at rev-vdW-DF2's lattice (a = 4.805, b = 8.267, c = 8.541 Å), and is 7.5 Å thick, with its lowest 50% of atoms held and Si and Ti outermost. In rev-vdW-DF2 its surface energy is 10% above that of the lowest face that was tried, (111), at chemical potentials midway between those of the film's equilibria with its two neighbouring solids. In rev-vdW-DF2's tests of this slab with Cl, CO and an adatom, a finer k-mesh than the energies' moved an energy of adsorption by up to 0.01 eV (0.8%), a wider cell (where the site was the same) by 0.008 eV (0.5%), and more held layers by 0.01 eV (0.7%), where the percentages are of those energies' mean size. By rev-vdW-DF2's static energies this ending would take up more Si even at the film's Si-poor limit, so a lone fragment here binds to a face that would probably be partly covered. The film is taken to be this form of the crystal, though it may grow in another, or be amorphous.", "method": "Plane-wave PAW DFT in our DFT code. rev-vdW-DF2 made the structures and vibrations, from starts that learned potentials proposed, and r²SCAN+rVV10, optB88-vdW and RPBE are single points on those structures. optB88-vdW is close kin to rev-vdW-DF2, so their agreement shows little, and RPBE has no dispersion, so it binds large fragments too weakly. A star marks what is adsorbed. Each fragment is alone in its cell on a clean face, where a film that grows is crowded and rough. Energies are electronic, with no zero-point energy unless they say so. The slab is Ti24Si48, with its lowest 36 atoms held, in a cell of 1.11 nm² by 25 Å, with a dipole correction. Its k-mesh is 2×2 shifted for structures and 3×3 shifted for energies, which are extrapolated from a Gaussian smearing of 0.2 eV. Each energy had a search for lower electronic states. rev-vdW-DF2's also tested for a magnet, and the other methods have spin only where it found one. Wavenumbers are with the slab held still, so by the reduced mass the stretch of a bond to one of its atoms is too low, by up to about half where that atom is much the lighter. Reactants and products are each at their lowest found, and apart, from runs that aren't among those timed here. For a metal complex that any cycle doses, a whole silane, H2, O2, O3 and N2O, that is only among the forms in which it lands from the gas. Free molecules and solids were relaxed in rev-vdW-DF2 too, in cells and meshes of their own, and each method has one cutoff for them and the slab. Atoms count as bonded within 1.22 times the sum of their covalent radii plus 0.1 Å, and hollows of different stacking aren't told apart.", "search": "The learned potential PET-MAD began 18 scans and 40 guesses with the bonds half made, and refined the lowest, which it also tried at 24 other places. Another learned potential climbed from 32 copies of the lowest tops. DFT tried 3 of the lowest paths, and a lower one may exist. Moves between sites and conformers are taken to be faster than the step. One calculator jumped between all these structures, which is the likely cause of any warning on its trajectory's energy.", "known_errors": ["Against 15 barriers of small molecules on Ru, Rh, Ir and NiAl, derived from measurements (three are those of functionals that match molecular beams, one of them RPBE), the mean absolute error was 0.41 eV (46% of the mean size) in rev-vdW-DF2, 0.50 (55%) in r²SCAN+rVV10, 0.35 (39%) in optB88-vdW and 0.16 (18%) in RPBE. On average rev-vdW-DF2 put the 7 from the gas 0.56 eV (77%) too low, the 5 splittings on the surface 0.29 eV (31%) too low and the 3 recombinations 0.28 eV (22%) too high. In rev-vdW-DF2, 29 differences between them of over 0.2 eV (0.87 on average) were 58% off, and 86% had the right sign. So rev-vdW-DF2 missed our pass mark (0.2 eV and 25%, with differences under 50% off and 85% right in sign). RPBE met it. Trends between faces are barely tested. No measured case had a halogen, a precursor or a large ligand, or was on Mo or a silicide.", "A random 162 steps were searched again on PET-MAD alone, about three times as hard and from another seed. In rev-vdW-DF2 its top was over 0.1 eV lower (about 14% of a typical barrier) in 24, and that much higher in 11. Only 10 of the lower ones were converged saddles that lead to the products, and those were at most 0.5 eV lower.", "As a test of the program alone, VASP made r²SCAN+rVV10 single points on the same structures for 1099 steps of smaller fragments without spin. Its barriers differed from our DFT code's by a mean 0.004 eV (0.6% of their mean size), and by at most 0.03."], "outcome": "On the lowest proposed path DFT found no saddle, and its start relaxed straight to the products. The top is no stationary point: DFT relaxed it with its reacting coordinates held where PET-MAD's path was highest, and with springs on any other bond within the adsorbate that was about to part.", "top_above_the_free_molecule_eV": {"rev-vdW-DF2": -2.87, "r²SCAN+rVV10": -2.73, "optB88-vdW": -2.9, "RPBE": -1.13, "range": "1.77 eV, 74% of their mean size (0.17 eV without RPBE)", "signs": "agree"}, "rates": {"about": "By transition-state theory, at kT/h over the highest in free energy of the top and the two sides, with no tunnelling, diffusion or count of equivalent paths. Where two fragments meet, a constant is per site, and is to be multiplied by both coverages. The adsorbate's atoms vibrate harmonically on a rigid slab, with imaginary modes and those under 50 cm⁻¹ raised to that, which understates the entropy of what is loosely bound.", "°C": [200, 300, 400], "backward": {"rev-vdW-DF2_zero_point_change_to_the_top_eV": -0.01, "rev-vdW-DF2_prefactor_over_the_top_at_300_°C_per_s": "6.3e+12", "log10_rate_constant_per_s": {"rev-vdW-DF2": [-0.7, 1.7, 3.3], "r²SCAN+rVV10": [-1.8, 0.8, 2.6], "optB88-vdW": [-1.1, 1.4, 3.1], "RPBE": [-2.7, 0.0, 1.9], "range": [2.0, 1.7, 1.4], "range_without_RPBE": [1.1, 0.9, 0.7]}}}, "in_rev-vdW-DF2": {"apart": {"SiClI2*": "Si to 1 Si and 2 Ti; I to 1 Ti (×2)", "I*": "I to 1 Ti"}, "along_the_path": {"top": {"eV_against_the_top_on_the_structures_mesh": 0.0, "parting_Si2–I3_Å": 2.88, "bonded": "Si to 1 Si; I to 2 Ti; I to 1 Ti; I to 2 Si and 1 Ti"}, "after": {"eV_against_the_top_on_the_structures_mesh": -0.36, "parting_Si2–I3_Å": 4.8, "bonded": "Si to 1 Si; I to 1 Ti (×3)"}}, "at_the_top": {"bonds_to_the_slab_Å": {"Si2–Si(s)": [2.46], "I3–Ti(s)": [2.94, 3.03], "I4–Ti(s)": [2.77], "I5–Ti(s)": [2.88], "I5–Si(s)": [3.01, 3.09]}, "own_bonds_Å": {"Cl1–Si2": 2.11, "Si2–I3": 2.88, "Si2–I4": 2.71}, "bader_charge_e": -0.97, "bader_charges_e": {"Cl1": -0.71, "Si2": 0.97, "I3": -0.45, "I4": -0.39, "I5": -0.39}, "work_function_eV": {"clean": 4.38, "with_it": 4.65}, "d_band_centre_of_the_bonded_atoms_when_clean_eV": 1.09, "largest_move_of_a_slab_atom_Å": 0.26, "wavenumbers_cm-1": "72i 21 30 36 39 53 63 72 81 86 96 104 138 245 460", "structure_Å": "Cl1 0.00 0.00 4.16; Si2 -0.94 0.70 2.40; I3 0.58 3.14 2.28; I4 -3.35 1.89 2.76; I5 -2.66 -2.01 2.13; Si(s) -1.04 0.70 -0.06; Ti(s) 1.13 2.13 -0.52; Ti(s) 0.26 4.96 -0.01; Ti(s) -3.49 1.83 0.00; Ti(s) -2.52 -1.24 -0.65; Si(s) -1.87 -3.85 -0.12; Si(s) -4.75 -2.49 -0.09"}}, "notes": ["SiClI3* has no energy, as it relaxed to SiCl* + 3 I*."], "doubts": ["Some of these results are doubtful; see the notes after them."], "notes_on_the_results": {"doubts": ["On PET-MAD the molecule broke as it landed in 94 of 112 tries, so it probably also has a faster way to split than this one."]}, "run_times": ["a search for a fragment's poses with the learned potential PET-MAD (77 atoms): 1,031 s on 16 vCPUs (AMD EPYC).", "a search for a step's saddles with the learned potential PET-MAD (77 atoms): 1,143 s on 16 vCPUs (Intel Xeon).", "rev-vdW-DF2 search for a saddle and its ends in our DFT code, with the learned potential PET-MAD choosing the steps, 2 runs (77 atoms): 1,374 to 2,377 s each on 16 vCPUs (Intel Xeon).", "rev-vdW-DF2 relaxation of a slab in our DFT code (72 atoms): 31 s on 16 vCPUs (AMD EPYC).", "rev-vdW-DF2 single point on a slab in our DFT code, with a search for lower electronic states, 3 runs (72 to 77 atoms): 14 to 436 s each on 16 vCPUs (AMD EPYC, Intel Xeon).", "r²SCAN+rVV10 single point on a slab in our DFT code, with a search for lower electronic states, 2 runs (72 to 77 atoms): 102 to 104 s each on 16 vCPUs (AMD EPYC).", "optB88-vdW single point on a slab in our DFT code, with a search for lower electronic states, 2 runs (72 to 77 atoms): 31 to 42 s each on 16 vCPUs (AMD EPYC).", "RPBE single point on a slab in our DFT code, with a search for lower electronic states, 2 runs (72 to 77 atoms): 40 to 57 s each on 16 vCPUs (AMD EPYC, Intel Xeon).", "searches for saddles and their ends with a learned potential, and not DFT (77 atoms): 29 s on one shared H100.", "rev-vdW-DF2 force constants of an adsorbate by finite differences in our DFT code (77 atoms): 266 s on 16 vCPUs (AMD EPYC)."]}